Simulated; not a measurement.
{"formula": "NiRhPt", "space_group": "I4mm", "property": "optical response and colour of a metal", "method": {"name": "r²SCAN", "program": "dft", "known_error": "In our tests on 21 metals, its reflectance near 633 nm missed the measured one by 4 percentage points in the median, but by 19 to 28 in copper, TiN and AuAl₂, and in an earlier test by 38 in VN."}, "notes": ["The spectrum is that of independent particles, without local fields or spin–orbit coupling. The free electrons' damping isn't calculated, but taken as 0.1 eV. The transitions between bands are smeared by 0.1 eV, and their lifetimes, which would smooth peaks and dips, are left out.", "A reflectance is a flat surface's at normal incidence, and the colour is that of its mirror reflection in daylight. They and ε are means over polarisations. The film is free-standing and has that mean ε, and the sunlight is AM1.5G. The sphere is far smaller than the wavelength, and a value for a range is a mean over photon energy.", "These are the figures of the magnetic order that is given, and can change much with that order. The plasma energy and colour can be far off if the moments are false.", "The lowest plasmon is taken as the first energy at which ε₁ rises through zero with an ε₂ under 2, or under 5 if that zero is sharp. The strongest peak of energy loss can lie far higher. Over 8 eV ε₁ often grazes zero, so the plasmon can be many eV wide, and another zero could have counted. Its energy hasn't been tested against measurement.", "The remaining notes are on the crystal's structure and ground state.", "The magnetic orders were compared without spin–orbit coupling, which is strong on Rh, and can change which is lowest.", "r²SCAN can give a metal moments that are too large, or that the real one lacks, and can choose the wrong order."], "values": {"unscreened_plasma_energy_of_free_electrons_eV": 6.87, "least_unscreened_plasma_energy_over_polarisations_eV": 5.78, "polarisation_of_plasmon_and_onset": "across c", "lowest_plasmon_eV": 23.47, "interband_onset_eV": null, "reflectance_percent": {"450 nm": 70, "550 nm": 73, "633 nm": 73, "650 nm": 73}, "permittivity_at_633_nm": {"ε1": -19, "ε2": 28}, "interband_ε2": {"0.5 eV": 135, "0.75 eV": 84, "1 eV": 53, "1.25 eV": 44, "1.5 eV": 36, "2 eV": 27, "3 eV": 13, "5 eV": 4.9}, "plasmonic_quality_−ε1/ε2_at_633_nm": 0.68, "colour_CIELAB": {"L*": 88, "a*": -1, "b*": 3, "C*": 3}, "sunlight_absorbed_by_an_opaque_piece_percent": 24, "daylight_through_a_10_nm_film_percent": 15, "width_of_hyperbolic_range_eV": 0.0, "absorption_of_a_small_sphere_in_water_um2_per_um3": {"400 to 700 nm": 11, "700 to 1350 nm": 2.5}, "mean_interband_ε2_from_800_to_2500_nm": 66}, "structure": {"cell": {"a": 2.691, "c": 11.129}, "sites": [["Ni", "2a", 0, 0, 0], ["Rh", "2a", 0, 0, 0.3458], ["Pt", "2a", 0, 0, 0.6642]], "relaxed_in": "r²SCAN", "starting_structure": "a calculated one from the Alexandria database"}, "ground_state": {"method": "r²SCAN", "program": "dft", "energy_above_hull_meV_per_atom": 38, "magnetic_order": "ferromagnetic"}, "notes_on_the_results": {"notes": ["The free electrons' plasma energy is 6.87 eV (7.3 across c and 5.8 along c). The plasmon is given for light polarised across c, where the crystal conducts best. That polarisation's ε₁ first rises through zero at 8.58 eV, but with an ε₂ of 2.9 that is too damped to count as a plasmon. With such a loss a zero counts only if its width is under a fifth of its energy, and this one's width is 7.20 eV. The lowest zero that is sharp, or has little loss, is the plasmon at 23.47 eV.", "For light polarised across c, the ε₂ of the transitions between bands is already over 1 at 0.3 eV, the lowest energy that is looked at, so no onset is given. A clear window, in which it stays under 1 just above the plasmon, is looked for only where the plasmon lies under 5 eV.", "The absorption of a small sphere of it in water has no strong, clear peak between 0.5 and 5 eV, but rises to 108 μm² per μm³ by 5 eV. The sphere's plasmon needs ε₁ near −3.5 and a small ε₂.", "From 7.93 eV to 8 eV, the highest that is looked at, ε₁ is negative for one polarisation and positive for another. But to count as hyperbolic it has to be larger in size than ε₂ in both, and no such range is 0.05 eV wide. Within that stretch it comes nearest at 7.99 eV, where ε is −0.13 + 3.3i across c and 0.04 + 2.9i along c."]}, "run_times": {"this_property": ["r²SCAN single point with independent-particle optics (3 atoms, 5,400 k-points, 59 bands, k·p interpolation between the k-points, spin-polarised): 5.1 min on 4 vCPUs (Intel Xeon)."]}}